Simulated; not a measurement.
{"formula": "Ga2GeBr8", "space_group": "C2/m", "property": "electric field gradients and quadrupole couplings", "method": {"name": "r²SCAN+rVV10", "program": "dft", "known_error": "In our tests on 74 crystals, 83 quadrupole couplings of various elements lay typically 10% from the measured ones, and within 25% four times in five, though small ones can be far off."}, "notes": ["The gradients are for atoms at rest. Vzz is the tensor's principal value of largest size. A coupling is the size of eQVzz/h, for the isotope's tabulated quadrupole moment Q (Stone, IAEA, INDC(NDS)-0833, 2021). A site's number counts its element's sites in the structure's order.", "The remaining notes are on the crystal's structure and ground state.", "The gap of a halide in r²SCAN+rVV10 is typically 25 to 35% too narrow, by our tests."], "caution": "Some of these results are doubtful; see the notes after them.", "values": {"sites": {"Ga": {"Vzz_1e21_V_per_m2": -3.87, "asymmetry": 0.41, "isotope": "69Ga", "quadrupole_coupling_size_MHz": 16.0, "highest_NQR_line_MHz": 8.21}, "Ge": {"Vzz_1e21_V_per_m2": 1.6, "asymmetry": 0.95, "isotope": "73Ge", "quadrupole_coupling_size_MHz": 7.6, "highest_NQR_line_MHz": 1.17}, "Br1": {"Vzz_1e21_V_per_m2": 36.7, "asymmetry": 0.52, "Vzz_axis": "towards a neighbouring Ga", "isotope": "79Br", "quadrupole_coupling_size_MHz": 274, "highest_NQR_line_MHz": 143}, "Br2": {"Vzz_1e21_V_per_m2": 45.5, "asymmetry": 0.0, "Vzz_axis": "towards a neighbouring Ga", "isotope": "79Br", "quadrupole_coupling_size_MHz": 340, "highest_NQR_line_MHz": 170}, "Br3": {"Vzz_1e21_V_per_m2": 30.1, "asymmetry": 0.98, "isotope": "79Br", "quadrupole_coupling_size_MHz": 225, "highest_NQR_line_MHz": 129}}}, "structure": {"cell": {"a": 13.557, "b": 8.05, "c": 6.405, "beta": 93.86}, "sites": [["Ga", "4i", 0.1803, 0, 0.6263], ["Ge", "2a", 0, 0, 0], ["Br", "4i", 0.1776, 0, 0.2581], ["Br", "4i", 0.3423, 0, 0.7517], ["Br", "8j", 0.0905, 0.2304, 0.7455]], "relaxed_in": "r²SCAN+rVV10", "starting_structure": "a calculated one from the Open Quantum Materials Database"}, "ground_state": {"method": "r²SCAN+rVV10", "program": "dft", "energy_above_hull_meV_per_atom": 12, "magnetic_order": "none"}, "notes_on_the_results": {"notes": ["By Löwdin's projections, Br1's p orbital along the axis of Vzz holds 1.53 electrons, and the two across it 1.86 each on average; Br2's p orbital along the axis of Vzz holds 1.52 electrons, and the two across it 1.91 each on average; Br3's p orbital along the axis of Vzz holds 1.58 electrons, and the two across it 1.82 each on average. These counts move charge from anions to cations, so they compare only between sites with like neighbours, and to about 0.03 electron. In our tests such counts followed large changes of a gradient, but not always those of about 10%.", "Where the asymmetry is near 1, Vzz's sign and axis say little.", "The remaining notes are on the crystal's structure and ground state.", "The crystal's relaxation moved far from the starting structure.", "The crystal lies 12 meV per atom above another structure of this formula, one from Alexandria in space group C2/c."]}, "run_times": {"this_property": ["r²SCAN+rVV10 single point with electric field gradients (11 atoms, 120 k-points): 8 s on 16 vCPUs (AMD EPYC).", "r²SCAN+rVV10 single point (11 atoms, 120 k-points): 10 s on 16 vCPUs (AMD EPYC).", "Together these used 4.8 vCPU-minutes."]}}